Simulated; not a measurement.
{"formula": "GdCCl", "space_group": "C2/m", "property": "plasma frequency and Fermi velocity", "method": {"name": "r²SCAN+rVV10", "program": "The DFT code and BoltzTraP2 26.3.1", "known_error": "In our tests on 28 metals, its plasma frequencies missed the measured ones by 13% in the median and were mostly too high, most of all in the magnets Fe and FeSn, at 1.7 and 2.6 times the measured."}, "notes": ["BoltzTraP2 interpolated the bands from 1796 irreducible k-points. The sums over the Fermi surface are at 300 K, without spin–orbit coupling. The plasma frequency is Drude's, unscreened. All electrons are taken to have one mean free path λ, which isn't calculated. Correlations that make electrons heavier are left out.", "These are the figures of the magnetic order that is given, and can change much with that order.", "The remaining notes are on the crystal's structure and ground state.", "Without a U, r²SCAN+rVV10 can turn an insulating oxide or halide with moments into a metal."], "caution": "The crystal's structure or ground state is in some doubt; see the notes after the results.", "structure": {"cell": {"a": 6.911, "b": 3.786, "c": 9.358, "beta": 95.22}, "sites": [["Gd", "4i", 0.1439, 0, 0.1616], ["C", "4i", 0.4265, 0, 0.041], ["Cl", "4i", 0.1772, 0, 0.6563]], "relaxed_in": "r²SCAN+rVV10", "starting_structure": "a calculated one from the Open Quantum Materials Database"}, "values": {"plasma_frequency_eV": 2.51, "rms_fermi_velocity_1e5_m_per_s": 4.35, "resistivity_times_mean_free_path_1e-16_ohm_m2": 36.1, "lowest_plasma_frequency_eV": 0.34, "highest_plasma_frequency_eV": 3.09, "resistivity_times_mean_free_path_along_best_axis_1e-16_ohm_m2": 23.7, "resistivity_times_mean_free_path_along_worst_axis_1e-16_ohm_m2": null}, "ground_state": {"method": "r²SCAN+rVV10", "program": "dft", "energy_above_hull_meV_per_atom": 0, "magnetic_order": "antiferromagnetic"}, "notes_on_the_results": {"notes": ["The plasma frequency is 3.09 eV along b, 3.04 along a and 0.34 normal to the ab plane, with a root mean square of 2.51. On their own k-mesh, these sums have 0.26 states per eV and atom at the Fermi level.", "The resistivity times λ is 23.7 × 10⁻¹⁶ Ω m² along a, 24.8 along b and 1600 normal to the ab plane, with a harmonic mean of 36.1. A product of over 999 isn't given as a value, since it is only rough, and the k-mesh's noise can make it far too low.", "The remaining notes are on the crystal's structure and ground state.", "r²SCAN+rVV10 can choose the wrong magnetic order in a metal."]}, "run_times": {"this_property": ["r²SCAN+rVV10 single point with band energies, 11 runs (12 atoms, 392 k-points, spin-polarised): from 40 s (bands at 95 k-points) to 65 s (bands at 238 k-points) on 16 vCPUs (Intel Xeon), summing to 9.9 min.", "BoltzTraP2, band interpolation and Boltzmann transport, 4 runs (12 atoms, 8 bands): from 3 s (95 irreducible k-points) to 15 s (1,796 irreducible k-points) on 4 vCPUs (AMD EPYC), summing to 29 s.", "Together these used 2.7 vCPU-hours."]}}